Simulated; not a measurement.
{"step": "CH3C(CH)O* → CH3CCH* + O*", "face": "NiAl(100)", "about": "Part of a network of reactions for the thermal atomic layer deposition of NiAl on itself. The slab was cut from the crystal at rev-vdW-DF2's lattice (a = 2.881 Å), and is 8.6 Å thick, with its lowest 57% of atoms held and Al outermost. In rev-vdW-DF2 its surface energy is 26% above that of the lowest face that was tried, (110), at chemical potentials midway between those of the film's equilibria with its two neighbouring solids. In rev-vdW-DF2's tests of this slab with Cl, CO and an adatom, a finer k-mesh than the energies' moved an energy of adsorption by up to 0.02 eV (1.4%), a wider cell (where the site was the same) by 0.007 eV (0.4%), and more held layers by 0.03 eV (1.9%), where the percentages are of those energies' mean size.", "method": "Plane-wave PAW DFT in our DFT code. rev-vdW-DF2 made the structures and vibrations, from starts that learned potentials proposed, and r²SCAN+rVV10, optB88-vdW and RPBE are single points on those structures. optB88-vdW is close kin to rev-vdW-DF2, so their agreement shows little, and RPBE has no dispersion, so it binds large fragments too weakly. A star marks what is adsorbed. Each fragment is alone in its cell on a clean face, where a film that grows is crowded and rough. Energies are electronic, with no zero-point energy unless they say so. The slab is Al48Ni36, with its lowest 48 atoms held, in a cell of 1.00 nm² by 25 Å, with a dipole correction. Its k-mesh is 2×2 shifted for structures and 3×3 shifted for energies, which are extrapolated from a Gaussian smearing of 0.2 eV. Each energy had a search for lower electronic states. rev-vdW-DF2's also tested for a magnet, and the other methods have spin only where it found one. Wavenumbers are with the slab held still, so by the reduced mass the stretch of a bond to one of its atoms is too low, by up to about half where that atom is much the lighter. Reactants and products are each at their lowest found, and apart, from runs that aren't among those timed here. Atoms count as bonded within 1.22 times the sum of their covalent radii plus 0.1 Å, and hollows of different stacking aren't told apart.", "search": "The learned potential PET-MAD began 18 scans and 40 guesses with the bonds half made, and refined the lowest, which it also tried at 24 other places. Another learned potential climbed from 32 copies of the lowest tops. DFT tried 2 of the lowest paths, and a lower one may exist. Moves between sites and conformers are taken to be faster than the step. One calculator jumped between all these structures, which is the likely cause of any warning on its trajectory's energy.", "known_errors": ["Against 15 barriers of small molecules on Ru, Rh, Ir and NiAl, derived from measurements (three are those of functionals that match molecular beams, one of them RPBE), the mean absolute error was 0.41 eV (46% of the mean size) in rev-vdW-DF2, 0.50 (55%) in r²SCAN+rVV10, 0.35 (39%) in optB88-vdW and 0.16 (18%) in RPBE. On average rev-vdW-DF2 put the 7 from the gas 0.56 eV (77%) too low, the 5 splittings on the surface 0.29 eV (31%) too low and the 3 recombinations 0.28 eV (22%) too high. In rev-vdW-DF2, 29 differences between them of over 0.2 eV (0.87 on average) were 58% off, and 86% had the right sign. So rev-vdW-DF2 missed our pass mark (0.2 eV and 25%, with differences under 50% off and 85% right in sign). RPBE met it. Trends between faces are barely tested. No measured case had a halogen, a precursor or a large ligand, or was on Mo or a silicide.", "A random 162 steps were searched again on PET-MAD alone, about three times as hard and from another seed. In rev-vdW-DF2 its top was over 0.1 eV lower (about 14% of a typical barrier) in 24, and that much higher in 11. Only 10 of the lower ones were converged saddles that lead to the products, and those were at most 0.5 eV lower.", "As a test of the program alone, VASP made r²SCAN+rVV10 single points on the same structures for 1099 steps of smaller fragments without spin. Its barriers differed from our DFT code's by a mean 0.004 eV (0.6% of their mean size), and by at most 0.03."], "outcome": "The top is a saddle that was converged on DFT's forces, with a negative curvature along its mode. DFT relaxations from its two sides gave the structures before and after it. Those could stop at 0.05 eV/Å, so either may be a shelf and no true minimum.", "top_above_the_reactants_eV": {"rev-vdW-DF2": 0.57, "r²SCAN+rVV10": 0.79, "optB88-vdW": 0.42, "RPBE": 0.75, "range": "0.37 eV, 58% of their mean size (0.37 eV without RPBE)"}, "reaction_energy_eV": {"rev-vdW-DF2": -0.8, "r²SCAN+rVV10": -0.64, "optB88-vdW": -0.94, "RPBE": -0.67, "range": "0.30 eV, 39% of their mean size (0.30 eV without RPBE)", "signs": "agree"}, "rates": {"about": "By transition-state theory, at kT/h over the highest in free energy of the top and the two sides, with no tunnelling, diffusion or count of equivalent paths. Where two fragments meet, a constant is per site, and is to be multiplied by both coverages. The adsorbate's atoms vibrate harmonically on a rigid slab, with imaginary modes and those under 50 cm⁻¹ raised to that, which understates the entropy of what is loosely bound.", "°C": [200, 300, 400], "forward": {"rev-vdW-DF2_zero_point_change_to_the_top_eV": -0.07, "rev-vdW-DF2_prefactor_over_the_top_at_300_°C_per_s": "7.4e+11", "log10_rate_constant_per_s": {"rev-vdW-DF2": [6.5, 7.5, 8.1], "r²SCAN+rVV10": [4.2, 5.5, 6.5], "optB88-vdW": [8.1, 8.8, 9.3], "RPBE": [4.6, 5.9, 6.8], "range": [3.9, 3.3, 2.8], "range_without_RPBE": [3.9, 3.3, 2.8]}}, "backward": {"rev-vdW-DF2_zero_point_change_to_the_top_eV": 0.02, "rev-vdW-DF2_prefactor_over_the_top_at_300_°C_per_s": "3.2e+12", "log10_rate_constant_per_s": {"rev-vdW-DF2": [-2.3, 0.3, 2.1], "r²SCAN+rVV10": [-2.9, -0.2, 1.7], "optB88-vdW": [-2.1, 0.4, 2.2], "RPBE": [-2.9, -0.2, 1.7], "range": [0.8, 0.6, 0.5], "range_without_RPBE": [0.8, 0.6, 0.5]}}}, "in_rev-vdW-DF2": {"apart": {"CH3C(CH)O*": "C to 2 Al; O to 1 Al", "CH3CCH*": "C to 2 Al (×2)", "O*": "O to 2 Al"}, "along_the_path": {"before": {"eV_against_the_top_on_the_structures_mesh": -0.07, "parting_C3–O8_Å": 1.55, "bonded": "C to 2 Al (×2); O to 2 Al"}, "top": {"eV_against_the_top_on_the_structures_mesh": 0.0, "parting_C3–O8_Å": 1.85, "bonded": "C to 2 Al (×2); O to 2 Al"}, "after": {"eV_against_the_top_on_the_structures_mesh": -0.51, "parting_C3–O8_Å": 3.08, "bonded": "C to 2 Al; C to 1 Al; O to 2 Al"}}, "at_the_top": {"bonds_to_the_slab_Å": {"C1–Al(s)": [1.95, 2.06], "C3–Al(s)": [2.09, 2.52], "O8–Al(s)": [1.78, 1.86]}, "own_bonds_Å": {"C1–H2": 1.1, "C1–C3": 1.47, "C3–C4": 1.5, "C4–H5": 1.1, "C4–H6": 1.1, "C4–H7": 1.1}, "bader_charge_e": -3.03, "bader_charges_e": {"C1": -1.23, "H2": 0.01, "C3": -0.43, "C4": 0.04, "H5": -0.0, "H6": 0.01, "H7": 0.01, "O8": -1.44}, "work_function_eV": {"clean": 4.22, "with_it": 4.18}, "largest_move_of_a_slab_atom_Å": 0.92, "wavenumbers_cm-1": "282i 138 160 240 272 296 388 441 509 584 649 699 909 966 1019 1130 1182 1341 1408 1433 2913 2950 2975 2996", "structure_Å": "C1 0.00 0.00 1.71; H2 -0.47 0.33 2.65; C3 1.25 -0.76 1.82; C4 1.71 -1.20 3.18; H5 2.76 -1.53 3.17; H6 1.60 -0.40 3.93; H7 1.09 -2.05 3.49; O8 2.43 0.63 1.47; Al(s) -0.94 -0.43 0.06; Al(s) 0.99 1.45 0.62; Al(s) 1.55 -1.93 0.11; Al(s) 3.34 0.26 -0.01"}}, "notes_on_the_results": {"doubts": ["The top moves an atom of the slab by 0.92 Å, so it doesn't simply lie on the face as that was cut."]}, "run_times": ["a search for a fragment's poses with the learned potential PET-MAD (92 atoms): 476 s on 16 vCPUs (AMD EPYC).", "a search for a step's saddles with the learned potential PET-MAD (92 atoms): 1,689 s on 16 vCPUs (AMD EPYC).", "rev-vdW-DF2 search for a saddle and its ends in our DFT code, with the learned potential PET-MAD choosing the steps, 2 runs (92 atoms): 369 to 452 s each on 16 vCPUs (AMD EPYC, Intel Xeon).", "rev-vdW-DF2 relaxation of a slab in our DFT code (84 atoms): 53 s on 16 vCPUs (Intel Xeon).", "rev-vdW-DF2 single point on a slab in our DFT code, with a search for lower electronic states, 3 runs (84 to 92 atoms): 25 to 516 s each on 16 vCPUs (AMD EPYC, Intel Xeon).", "r²SCAN+rVV10 single point on a slab in our DFT code, with a search for lower electronic states, 2 runs (84 to 92 atoms): 113 to 214 s each on 16 vCPUs (AMD EPYC, Intel Xeon).", "optB88-vdW single point on a slab in our DFT code, with a search for lower electronic states, 2 runs (84 to 92 atoms): 37 to 47 s each on 16 vCPUs (AMD EPYC).", "RPBE single point on a slab in our DFT code, with a search for lower electronic states, 2 runs (84 to 92 atoms): 33 to 58 s each on 16 vCPUs (AMD EPYC, Intel Xeon).", "searches for saddles and their ends with a learned potential, and not DFT (92 atoms): 23 s on one shared H100.", "rev-vdW-DF2 force constants of an adsorbate by finite differences in our DFT code, 2 runs (92 atoms): 339 to 484 s each on 16 vCPUs (AMD EPYC, Intel Xeon)."]}